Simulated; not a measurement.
{"formula": "Mn2CrGeSe6", "space_group": "R3", "property": "magnetic ground state among collinear orders", "method": {"name": "r²SCAN", "program": "dft", "known_error": "On metals of V to Ni other than oxides and halides in our tests, it told rightly whether a magnet has a net moment or is an antiferromagnet in 82 of 96, made strong magnets' net moments 14% too large on average, and gave moments to 13 of 22 that have no magnetic order. Its competing phases and elements may have used one too. Put on one zero, their energies agreed within 0.13 meV per atom in nine of ten, but about one magnetic run in fifty ended in another state."}, "notes": ["The moments are spins alone, and a site's is that within a sphere whose radius is about 0.4 of its atom's shortest bond.", "A label such as Mn1 counts that element's sites, in the structure's order.", "The polarisation is averaged over about 0.1 eV.", "Moments that are too large can reverse the polarisation's sign, as they do in iron.", "In our tests r²SCAN made most magnetic metals' net moments too large, a few by over half. A weak moment can be several times too large, and even a large one may not be real.", "Without a U, r²SCAN can turn an insulating sulfide or selenide with moments into a metal, as r²SCAN did GaV₄S₈ in our tests, though most such metals had no gap in HSE06 either."], "caution": "Some of these results are doubtful; see the notes after them.", "values": {"magnetic_order": "ferromagnetic", "kind_of_order_is_decided_in_this_method": true, "net_moment_μB_per_formula_unit": 10.32, "magnetisation_T": 0.57, "site_moments_μB": {"Mn1": 3.88, "Mn2": 3.92, "Cr": 2.91, "Ge": -0.04, "Se1": -0.15, "Se2": -0.14}, "spin_polarisation_at_fermi_level_percent": 49, "list_of_orders": [{"order": "parallel spins", "energy_meV_per_magnetic_atom": 0}, {"order": "spins opposed in none of the Cr–Mn2 pairs at 3.36 Å, 1/3 of the Cr–Mn1 pairs at 3.77 Å, 1/3 of the Cr–Mn2 pairs at 4.48 Å, 2/3 of the Mn1–Mn2 pairs at 4.68 Å and 1/3 at 4.81 Å", "energy_meV_per_magnetic_atom": 87}, {"order": "spins opposed in none of the Cr–Mn2 pairs at 3.36 Å, none of the Cr–Mn1 pairs at 3.77 Å, all of the Cr–Mn2 pairs at 4.48 Å, all of the Mn1–Mn2 pairs at 4.68 Å and none at 4.81 Å", "energy_meV_per_magnetic_atom": 91}, {"order": "Cr opposed to Mn (spins opposed in all of the Cr–Mn2 pairs at 3.36 Å, all of the Cr–Mn1 pairs at 3.77 Å, all of the Cr–Mn2 pairs at 4.48 Å, none of the Mn1–Mn2 pairs at 4.68 Å and none at 4.81 Å)", "energy_meV_per_magnetic_atom": 94}]}, "structure": {"cell": {"a": 6.499, "c": 17.429}, "sites": [["Mn", "3a", 0, 0, 0], ["Mn", "3a", 0, 0, 0.4942], ["Cr", "3a", 0, 0, 0.6869], ["Ge", "3a", 0, 0, 0.1939], ["Se", "9b", -0.0014, 0.6844, 0.0898], ["Se", "9b", 0.0229, 0.3757, 0.2588]], "relaxed_in": "r²SCAN", "starting_structure": "a calculated one from the Alexandria database"}, "ground_state": {"method": "r²SCAN", "program": "dft", "energy_above_hull_meV_per_atom": 108}, "notes_on_the_results": {"notes": ["By their coarse meshes of k-points, the list's energies can be several meV off.", "This is the lowest state found from 16 collinear starts. The list's distances and energies, per Mn or Cr atom, are from rougher runs with fewer k-points, on the structure relaxed from parallel spins. With the two compared states relaxed and with the full k-points, the best other state lies 80 meV per Mn or Cr atom higher. The list leaves out further states, from +95 up."]}}